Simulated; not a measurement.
{"material": "MoSSe (S–Mo–Se from the bottom) on MoSe₂, antiparallel", "series": ["One layer on MoSe₂, antiparallel, on a common lattice: the upper layer changes", "MoSSe (S–Mo–Se from the bottom) on one layer, antiparallel, on a common lattice: the lower layer changes"], "method": "Plane-wave PAW DFT in VASP, with static nuclei and a dipole correction, for a free-standing stack. It's relaxed in r²SCAN+rVV10 at 380 eV and 12×12 k-points, and again in each of rev-vdW-DF2, optB86b-vdW and LDA, on that method's own lattice. The layers are strained to one lattice, at which their tensions cancel, so there is no moiré. HSE06-D3(BJ) gives single points on the r²SCAN+rVV10 structures, at 350 eV and 9×9 k-points. The RPA is a single point on PBEsol's orbitals at the r²SCAN+rVV10 structures, at 350 eV and 6×6 k-points in a cell 21 Å high, extrapolated from a response of up to 150 eV, without its long-wave term. Levels are generalised Kohn–Sham ones, on the mesh and the lines of symmetry, or for HSE06 on its mesh and at the main method's edges and valleys. Spin–orbit coupling is left out unless it's named, and starts with spin were tried in r²SCAN+rVV10. Each layer's type of structure is assumed, and it may never have been made in that form. The whole upper layer is shifted along the cell's long diagonal, and at each shift only its mean place in the plane is held. Each stacking keeps its symmetry, which in the hollows is threefold. Barriers and stresses are read from a Fourier series through those energies and slopes. Real bilayers switch by moving their walls, so the barrier gives no coercive field. The FFT grids are set by hand, so that compared runs share them, and VASP warns wherever one is under its accurate size.", "definitions": "In the eclipsed stacking the facing anions lie over each other, and the hollow ones are a third and two thirds of the cell's long diagonal from it. A stacking's letters are its planes' sites from the bottom, with capitals for the anions and a space between layers. Two layers are parallel if the sites run the same way from the first plane of each to its second. The binding energy is against the layers alone on the same lattice, per area of one interface, and a spacing is between the facing planes of atoms. The potential's step is the electrostatic potential in the vacuum above less that below, and so is positive where the dipole points up. An electron's vacuum level is that much higher below than above. The polarisation is the dipole per area, which is ε₀ times the step. The moved electrons are those that cross the middle of a gap as the layers are put together.", "known_errors": ["Against measurements, r²SCAN+rVV10's mean absolute error, as a share of their mean, is 16% for the steps of BN's and four dichalcogenides' parallel stacks of 2 to 6 layers (chiefly Wang et al., arXiv:2108.07659, and Cao et al., arXiv:2407.20303; 14 values, mostly too low; 18% in changes between like cases, with 13 of 16 the right way; mark met); 2.8% for a BN bilayer's steps up to 1.7 GPa (arXiv:2609.30491; 5 values, mostly too high; 13% in changes between like cases, with 10 of 10 the right way; mark met); 6% for the splittings at K between the layers of WSe₂ (2 values; 36% in changes between like cases, with 1 of 1 the right way; mark met); 7% for bilayers' shear modes (10 values, mostly too low; 29% in changes between like cases, with 4 of 4 the right way; mark met); 6% for their breathing modes (7 values, mostly too low; 48% in changes between like cases, with 5 of 5 the right way; mark met); 51% for a shear wall's width in WS₂ (Weston et al., arXiv:1911.12664, who don't define it; 1 value, too high; mark missed); 0.3% for hexagonal layers' lattice constants, against their bulk crystals' (11 values, mostly too high; 2.2% in changes between like cases, with 53 of 53 the right way; mark met); 1.6% for the distances between layers' middles, against their bulk crystals' (13 values, mostly too high; 3.4% in changes between like cases, with 67 of 67 the right way; mark met). The marks are our own, and were set beforehand.", "Barriers and binding energies weren't checked against measurements. In an early sample of these bilayers, the bridge's energy differs from the RPA's by 6% (40 cases, and 30% at worst) in r²SCAN+rVV10, and by 77% (40 cases, mostly above, and 124% at worst) in HSE06-D3(BJ). Neither the RPA nor HSE06-D3(BJ) has its own spacings, on which that energy depends steeply.", "The LDA has no long-range dispersion. Its binding energies in an early sample of bilayers differ from r²SCAN+rVV10's by 34% (144 cases, mostly below, and 50% at worst).", "In an early sample, Quantum ESPRESSO differs from VASP by 7% (47 cases, mostly below, and at worst −9.9 against +1.9 mV) in the step, and 11% (56 cases, mostly below, and 18% at worst) in the bridge's energy. Each such percentage is the sum of the differences' sizes over the sum of the values'. A later case can differ by more than the sample's worst.", "A Janus layer's own step differs between the codes through Quantum ESPRESSO's potentials, which were made for PBE. In one MoSSe layer its step is 11% under VASP's with PseudoDojo's and 5% over with SG15's, while harder potentials move VASP's by under 2%.", "Band edges and gaps weren't checked against measurements. These methods' gaps, HSE06's included, are usually under a free layer's quasiparticle gap."], "layers_from_the_bottom": [{"layer": "MoSe₂", "structure": "trigonal prismatic (H)", "r²SCAN+rVV10": {"own_lattice_constant_A": 3.302, "strain_percent": -1.06, "size_of_its_own_step_V": 0.0}}, {"layer": "MoSSe (S–Mo–Se from the bottom)", "structure": "trigonal prismatic (H)", "r²SCAN+rVV10": {"own_lattice_constant_A": 3.236, "strain_percent": 0.98, "size_of_its_own_step_V": 0.733}}], "symmetry": "The two hollow stackings aren't related by symmetry, so they can differ in energy, and their dipoles needn't be opposite.", "lattice_constant_A": {"r²SCAN+rVV10": 3.267, "rev-vdW-DF2": 3.259, "optB86b-vdW": 3.257, "LDA": 3.211}, "binding_energy_in_the_lower_hollow_meV_per_A2": {"r²SCAN+rVV10": 21.7, "LDA": 13.55}, "stackings": {"first hollow": {"sites": "AbA BaB", "spacing_A": {"r²SCAN+rVV10": 3.181, "rev-vdW-DF2": 3.091, "optB86b-vdW": 3.105, "LDA": 2.975}, "potential's_step_mV": {"r²SCAN+rVV10": 647.2, "rev-vdW-DF2": 629.0, "optB86b-vdW": 635.6, "LDA": 590.9, "HSE06-D3(BJ)": 713.4}, "upward_force_left_on_the_upper_layer_eV_per_A_per_cell": {"HSE06-D3(BJ)": -0.14}, "electrons_moved_up_1e12_per_cm2": {"r²SCAN+rVV10": [2.66]}, "shear_mode_of_rigid_layers_per_cm": {"r²SCAN+rVV10": 17.6, "rev-vdW-DF2": 18.6, "optB86b-vdW": 18.3, "LDA": 20.9}, "breathing_mode_of_rigid_layers_per_cm": {"r²SCAN+rVV10": 31.8, "rev-vdW-DF2": 33.2, "optB86b-vdW": 32.5, "LDA": 34.5}, "gap_eV": {"r²SCAN+rVV10": 0.843, "rev-vdW-DF2": 0.824, "rev-vdW-DF2 with spin–orbit coupling": 0.766, "optB86b-vdW": 0.848, "LDA": 0.866, "HSE06": 1.164}, "valence_and_conduction_edges_against_the_vacuum_above_eV": {"r²SCAN+rVV10": [-4.834, -3.991], "rev-vdW-DF2": [-4.823, -3.999], "rev-vdW-DF2 with spin–orbit coupling": [-4.77, -4.005], "optB86b-vdW": [-4.787, -3.94], "LDA": [-4.784, -3.918], "HSE06": [-4.971, -3.808]}, "their_places": {"r²SCAN+rVV10": ["Γ, with 58% and 42% on the layers from the bottom", "K, with 0% and 100% on the layers from the bottom"], "rev-vdW-DF2 with spin–orbit coupling": ["K, with 100% and 0% on the layers from the bottom", "K, with 0% and 100% on the layers from the bottom"], "HSE06": ["K, with 100% and 0% on the layers from the bottom", "K, with 0% and 100% on the layers from the bottom"]}}, "second hollow": {"sites": "AbA CbC", "energy_over_the_first_hollow_meV_per_cell": {"r²SCAN+rVV10": 14.89, "optB86b-vdW": 15.36, "LDA": 25.45, "HSE06-D3(BJ)": 16.95, "RPA@PBEsol": 15.02}, "spacing_A": {"r²SCAN+rVV10": 3.217, "rev-vdW-DF2": 3.127, "optB86b-vdW": 3.143, "LDA": 3.029}, "potential's_step_mV": {"r²SCAN+rVV10": 630.0, "rev-vdW-DF2": 607.6, "optB86b-vdW": 615.2, "LDA": 567.4, "HSE06-D3(BJ)": 700.1}, "upward_force_left_on_the_upper_layer_eV_per_A_per_cell": {"HSE06-D3(BJ)": -0.13}, "electrons_moved_up_1e12_per_cm2": {"r²SCAN+rVV10": [3.21]}, "shear_mode_of_rigid_layers_per_cm": {"r²SCAN+rVV10": 14.3, "rev-vdW-DF2": 15.2, "optB86b-vdW": 14.9, "LDA": 15.7}, "breathing_mode_of_rigid_layers_per_cm": {"r²SCAN+rVV10": 28.4, "rev-vdW-DF2": 28.9, "optB86b-vdW": 28.6, "LDA": 27.6}, "gap_eV": {"r²SCAN+rVV10": 0.853, "rev-vdW-DF2": 0.833, "rev-vdW-DF2 with spin–orbit coupling": 0.77, "optB86b-vdW": 0.86, "LDA": 0.89, "HSE06": 1.168}, "valence_and_conduction_edges_against_the_vacuum_above_eV": {"r²SCAN+rVV10": [-4.849, -3.996], "rev-vdW-DF2": [-4.839, -4.006], "rev-vdW-DF2 with spin–orbit coupling": [-4.781, -4.011], "optB86b-vdW": [-4.804, -3.945], "LDA": [-4.816, -3.926], "HSE06": [-4.978, -3.811]}, "their_places": {"r²SCAN+rVV10": ["Γ, with 57% and 43% on the layers from the bottom", "K, with 0% and 100% on the layers from the bottom"], "rev-vdW-DF2 with spin–orbit coupling": ["K, with 99% and 1% on the layers from the bottom", "K, with 0% and 100% on the layers from the bottom"], "HSE06": ["K, with 100% and 0% on the layers from the bottom", "K, with 0% and 100% on the layers from the bottom"]}}, "bridge": {"sites": "midway between the hollows", "energy_over_the_first_hollow_meV_per_cell": {"r²SCAN+rVV10": 20.41, "LDA": 28.17, "HSE06-D3(BJ)": 31.3, "RPA@PBEsol": 20.4}, "spacing_A": {"r²SCAN+rVV10": 3.29, "LDA": 3.121}, "potential's_step_mV": {"r²SCAN+rVV10": 645.7, "LDA": 590.4, "HSE06-D3(BJ)": 713.5}, "upward_force_left_on_the_upper_layer_eV_per_A_per_cell": {"HSE06-D3(BJ)": -0.126}}, "eclipsed": {"sites": "AbA AcA", "energy_over_the_first_hollow_meV_per_cell": {"r²SCAN+rVV10": 72.4, "optB86b-vdW": 72.23, "LDA": 74.03, "HSE06-D3(BJ)": 122.79}, "spacing_A": {"r²SCAN+rVV10": 3.744, "rev-vdW-DF2": 3.662, "optB86b-vdW": 3.669, "LDA": 3.659}, "potential's_step_mV": {"r²SCAN+rVV10": 678.3, "rev-vdW-DF2": 665.6, "optB86b-vdW": 673.6, "LDA": 639.2, "HSE06-D3(BJ)": 742.4}, "upward_force_left_on_the_upper_layer_eV_per_A_per_cell": {"HSE06-D3(BJ)": -0.101}}}, "sliding_between_the_hollows": {"change_in_the_step_from_the_first_to_the_second_mV": {"r²SCAN+rVV10": -17.2, "rev-vdW-DF2": -21.4, "optB86b-vdW": -20.4, "LDA": -23.5, "HSE06-D3(BJ)": -13.3}, "half_the_change_in_polarisation_pC_per_m": {"r²SCAN+rVV10": 0.076, "rev-vdW-DF2": 0.095, "optB86b-vdW": 0.09, "LDA": 0.104, "HSE06-D3(BJ)": 0.059}, "methods_agree_on_that_change's_sign": "yes", "methods_agree_on_the_lower_hollow": "yes", "barrier_from_the_lower_hollow_meV_per_cell": {"r²SCAN+rVV10": 21.6, "LDA": 31.17}, "barrier_from_the_lower_hollow_meV_per_A2": {"r²SCAN+rVV10": 2.337, "LDA": 3.49}, "barrier_from_the_higher_hollow_meV_per_cell": {"r²SCAN+rVV10": 6.71, "LDA": 5.73}, "largest_shear_stress_out_of_the_lower_hollow_MPa": {"r²SCAN+rVV10": 523.0, "optB86b-vdW": 548.0, "LDA": 742.0}}, "r²SCAN+rVV10_along_the_long_diagonal": {"shift_from_the_eclipsed_stacking_A": [0.0, 0.943, 1.886, 2.358, 2.83, 3.301, 3.773, 4.716], "energy_meV_per_cell": [72.4, 45.69, 0.0, 9.61, 20.41, 19.89, 14.89, 48.98], "spacing_A": [3.744, 3.507, 3.181, 3.229, 3.29, 3.257, 3.217, 3.524], "potential's_step_mV": [678.3, 663.7, 647.2, 647.6, 645.7, 636.4, 630.0, 660.9]}, "second_code": {"method": "rev-vdW-DF2 in Quantum ESPRESSO, with PseudoDojo's norm-conserving potentials at 90 Ry, on VASP's structures", "bridge's_energy_over_the_first_hollow_meV_per_cell": {"Quantum ESPRESSO": 20.24}, "first_hollow's_step_mV": {"VASP": 629.0, "Quantum ESPRESSO": 568.4}}, "r²SCAN+rVV10_structure_in_the_first_hollow": {"cell_A": [[2.8296, -1.6337, 0.0], [2.8296, 1.6337, 0.0], [0.0, 0.0, 24.0]], "fractional_positions": {"Se": "0.0000 0.0000 0.2974; 0.0000 0.0000 0.4368; 0.3333 0.3333 0.7026", "Mo": "0.3333 0.3333 0.3670; 0.0000 0.0000 0.6325", "S": "0.3333 0.3333 0.5693"}}, "run_times": ["rev-vdW-DF2 single point in Quantum ESPRESSO, 3 runs (6 atoms): 227 to 349 s each on 16 vCPUs (AMD EPYC, Intel Xeon)."]}